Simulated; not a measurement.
{"formula": "Cs2PdSb2", "space_group": "Cmcm", "property": "spin–orbit splittings at the band edges", "method": {"name": "r²SCAN with spin–orbit coupling", "program": "dft", "known_error": "In our tests on 11 semiconductors with no atom heavier than tellurium, r²SCAN's split-off energies were typically 5% under the measured ones (in Carrier and Wei, arXiv:cond-mat/0403409), while its gaps are usually too narrow, and its spin splittings have had only one test against measurement (Sakano et al., arXiv:1205.3005)."}, "notes": ["The bands, and so the gap, were made self-consistent with spin–orbit coupling, with no atom moved.", "The crystal has an inversion, which with time reversal keeps every level twofold, so no band's spins are split.", "Coordinates of k are in the reciprocal axes of the conventional cell.", "The remaining notes are on the crystal's structure and ground state.", "Without spin–orbit coupling, a narrow gap in r²SCAN+rVV10 of a compound of Sb, Te, Hg or Tl can be too wide as well as too narrow."], "values": {"r²SCAN_gap_without_the_coupling_eV": 0.96, "r²SCAN_gap_with_the_coupling_eV": 0.94, "valence_top_at": "near k = (0, 0, 0.44)", "conduction_bottom_at": "near k = (0.55, 0.01, 0.31)", "valence_spin_splitting_meV": 0, "valence_spin_splitting_coefficient_α_eV_Å": 0, "conduction_spin_splitting_meV": 0, "conduction_spin_splitting_coefficient_α_eV_Å": 0}, "structure": {"cell": {"a": 7.532, "b": 15.06, "c": 6.772}, "sites": [["Cs", "4c", 0, 0.1988, 0.25], ["Cs", "4c", 0, 0.6036, 0.25], ["Pd", "4a", 0, 0, 0], ["Sb", "8g", 0.1851, 0.8992, 0.25]], "relaxed_in": "r²SCAN+rVV10", "starting_structure": "a calculated one from the Materials Project"}, "ground_state": {"method": "r²SCAN+rVV10", "program": "dft", "energy_above_hull_meV_per_atom": 0, "magnetic_order": "none"}, "notes_on_the_results": {"notes": ["Without the coupling, neither edge is a threefold level that lies clear of the other bands, so no split-off energy is given."]}, "run_times": {"this_property": ["r²SCAN single point, 2 runs (10 atoms): 10 s (36 k-points) and 14 s (96 k-points) on 4 vCPUs (AMD EPYC).", "r²SCAN single point with band energies, 3 runs (10 atoms, 36 k-points): from 14 s (bands at 34 k-points) to 28 s (bands at 45 k-points) on 4 vCPUs (AMD EPYC), summing to 66 s.", "r²SCAN+SOC single point with band energies (10 atoms, 36 k-points, with a search for the band edges over many further k-points): 17 s on 16 vCPUs (AMD EPYC).", "Together these used 11 vCPU-minutes."]}}